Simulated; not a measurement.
{"formula": "Hf2ZrPd3", "space_group": "Cmmm", "property": "Bader charges", "method": {"name": "r²SCAN, with Bader's analysis of the density", "program": "our DFT code", "known_error": "In our tests on over 100 crystals, our DFT code's and VASP's mean charges of an element differed by 0.01 e in the median, and by about 0.3 e at most, in perchlorates, where our DFT code's match a calculation with all the electrons."}, "notes": ["Sites are numbered by element in the order of the structure's list, and are given only where an element's atoms differ by 0.05 e or more.", "A Bader charge is not an oxidation state: in a salt it's usually smaller, and in an alloy it also counts how the atoms share the space.", "Our own script averages the atoms' charges, and gives any maximum of the density on a bond between two like atoms of a non-metal or metalloid to those atoms.", "Electrons between the atoms, as in an electride, count as an atom's unless the density has a maximum there.", "The values leave out spin–orbit coupling."], "caution": "The crystal's structure or ground state is in some doubt; see the notes after the results.", "values": {"mean_charges_e": {"Hf": 1.62, "Zr": 1.43, "Pd": -1.56}, "charges_of_unlike_sites_e": {"Pd1": -1.65, "Pd2": -1.51}, "mean_basin_volumes_Å3": {"Hf": 14.1, "Zr": 15.4, "Pd": 22.2}}, "structure": {"cell": {"a": 4.613, "b": 14.523, "c": 3.286}, "sites": [["Hf", "4i", 0, 0.3375, 0], ["Zr", "2a", 0, 0, 0], ["Pd", "2c", 0.5, 0, 0.5], ["Pd", "4j", 0, 0.1818, 0.5]], "relaxed_in": "r²SCAN", "starting_structure": "a calculated one from the Alexandria database"}, "ground_state": {"method": "r²SCAN", "program": "our DFT code", "energy_above_hull_meV_per_atom": 81, "magnetic_order": "antiferromagnetic", "kind_of_order_is_decided_in_this_method": false}, "notes_on_the_results": {"notes": ["The remaining notes are on the crystal's structure and ground state.", "The magnetic order is undecided, since the lowest states are too close to rank with confidence. Only some starts reach its moments, and DFT often gives such a metal moments that the real one lacks, so this one's may not be real."]}, "run_times": {"this_property": ["Our DFT code, r²SCAN single point with Bader charges (12 atoms, 384 k-points, spin-polarised): 71 s on 16 vCPUs (Intel Xeon)."]}}